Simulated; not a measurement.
{"series": "recombinative desorption, as the site's atoms change (reaction: Cl* + H* → HCl(g); crystal: Si₀.₇₅Ge₀.₂₅; face: (001)-2×1; cover of the other sites: none; site: neighbouring atoms of two dimers in one row; strain: that of growth on Si)", "what_changes": "the site's atoms", "about": "These values are gathered from the members' own records, and the series may have further members that aren't given here. A pair of members is compared in the methods that have both. The methods disagree on it if two put it in opposite orders, each by more than any stated margin, and it's otherwise too close to tell if one is within that margin. Signs are counted likewise. A percentage is null where the mean size is within the margin. Agreement between methods doesn't show that they're right.", "quantities": [{"quantity": "the barrier from the lowest earlier minimum on the surface to the saddle, in eV", "methods_and_checks": ["Plane-wave PAW DFT on slabs in the DFT code, with no zero-point terms. A learned potential proposed the structures, r²SCAN+rVV10 converged them, and any other method is a single point on those. This sort of step missed our check against measurements. Against 6 measured barriers to the desorption of H₂ from Si, Ge and diamond, and of HCl and HBr from Ge, with zero-point terms added and the lowest of our mechanisms for each, r²SCAN+rVV10 was off by 0.33 eV on average (15% of their mean size), and too high in 4. On the same structures the error was 0.34 eV (15%) in HSE06-D3(BJ), 0.43 eV (19%) in rev-vdW-DF2, 0.49 eV (21%) in RPBE. Of 8 differences over 0.3 eV between those cases, r²SCAN+rVV10 had the right sign in 8, and was off by 0.63 eV (39%) on average. Most of the references rest on desorption peaks with an assumed prefactor, and are uncertain by about 15%. The largest misses, on diamond, are each for one mechanism. RPBE has no dispersion term, so can put a state that dispersion binds, as it does a large adsorbed molecule, far too high. The methods' agreement is therefore also counted without it."], "members": [{"member": "at neighbouring atoms of two dimers in one row (Ge–Cl and Ge–H)", "note": "Its own record lists a doubt. Its saddle is very loose, or another motion's.", "r²SCAN+rVV10": 1.41, "HSE06-D3(BJ)": 1.33, "rev-vdW-DF2": 1.17, "RPBE": 1.13}, {"member": "at neighbouring atoms of two dimers in one row (Si–Cl and Ge–H)", "note": "The path rises with no saddle."}, {"member": "at neighbouring atoms of two dimers in one row (Si–Cl and Si–H)", "note": "Its own record lists a doubt. Its saddle is very loose, or another motion's.", "r²SCAN+rVV10": 2.31, "HSE06-D3(BJ)": 2.2, "rev-vdW-DF2": 2.11, "RPBE": 2.08}], "agreement": {"margin": 0.03, "all methods but RPBE": {"on_each_member's_sign": {"agree": 2, "disagree": 0}, "on_each_pair's_order": {"agree": 1, "disagree": 0}}, "all methods": {"on_each_member's_sign": {"agree": 2, "disagree": 0}, "on_each_pair's_order": {"agree": 1, "disagree": 0}}, "HSE06-D3(BJ) against r²SCAN+rVV10": {"on_each_member's_sign": {"agree": 2, "disagree": 0}, "on_each_pair's_order": {"agree": 1, "disagree": 0}, "mean_difference": -0.095, "mean_absolute_difference_as_percent_of_the_mean_size": 5.1, "mean_absolute_difference_in_changes_between_members_as_percent_of_their_mean_size": 3.3}, "rev-vdW-DF2 against r²SCAN+rVV10": {"on_each_member's_sign": {"agree": 2, "disagree": 0}, "on_each_pair's_order": {"agree": 1, "disagree": 0}, "mean_difference": -0.22, "mean_absolute_difference_as_percent_of_the_mean_size": 11.8, "mean_absolute_difference_in_changes_between_members_as_percent_of_their_mean_size": 4.4}, "RPBE against r²SCAN+rVV10": {"on_each_member's_sign": {"agree": 2, "disagree": 0}, "on_each_pair's_order": {"agree": 1, "disagree": 0}, "mean_difference": -0.255, "mean_absolute_difference_as_percent_of_the_mean_size": 13.7, "mean_absolute_difference_in_changes_between_members_as_percent_of_their_mean_size": 5.6}}}, {"quantity": "the largest rise on the whole way from the reactants to the products, any desorption included, in eV", "methods_and_checks": ["Plane-wave PAW DFT on slabs in the DFT code, with no zero-point terms. A learned potential proposed the structures, r²SCAN+rVV10 converged them, and any other method is a single point on those. This sort of step missed our check against measurements. Against 6 measured barriers to the desorption of H₂ from Si, Ge and diamond, and of HCl and HBr from Ge, with zero-point terms added and the lowest of our mechanisms for each, r²SCAN+rVV10 was off by 0.33 eV on average (15% of their mean size), and too high in 4. On the same structures the error was 0.34 eV (15%) in HSE06-D3(BJ), 0.43 eV (19%) in rev-vdW-DF2, 0.49 eV (21%) in RPBE. Of 8 differences over 0.3 eV between those cases, r²SCAN+rVV10 had the right sign in 8, and was off by 0.63 eV (39%) on average. Most of the references rest on desorption peaks with an assumed prefactor, and are uncertain by about 15%. The largest misses, on diamond, are each for one mechanism. RPBE has no dispersion term, so can put a state that dispersion binds, as it does a large adsorbed molecule, far too high. The methods' agreement is therefore also counted without it."], "members": [{"member": "at neighbouring atoms of two dimers in one row (Ge–Cl and Ge–H)", "note": "Its own record lists a doubt.", "r²SCAN+rVV10": 1.74, "HSE06-D3(BJ)": 1.68, "rev-vdW-DF2": 1.45, "RPBE": 1.13}, {"member": "at neighbouring atoms of two dimers in one row (Si–Cl and Ge–H)", "note": "No saddle was found.", "r²SCAN+rVV10": 2.19, "HSE06-D3(BJ)": 2.1, "rev-vdW-DF2": 1.88, "RPBE": 1.51}, {"member": "at neighbouring atoms of two dimers in one row (Si–Cl and Si–H)", "note": "Its own record lists a doubt.", "r²SCAN+rVV10": 2.65, "HSE06-D3(BJ)": 2.54, "rev-vdW-DF2": 2.4, "RPBE": 2.08}], "agreement": {"margin": 0.03, "all methods but RPBE": {"on_each_member's_sign": {"agree": 3, "disagree": 0}, "on_each_pair's_order": {"agree": 3, "disagree": 0}}, "all methods": {"on_each_member's_sign": {"agree": 3, "disagree": 0}, "on_each_pair's_order": {"agree": 3, "disagree": 0}}, "HSE06-D3(BJ) against r²SCAN+rVV10": {"on_each_member's_sign": {"agree": 3, "disagree": 0}, "on_each_pair's_order": {"agree": 3, "disagree": 0}, "mean_difference": -0.0867, "mean_absolute_difference_as_percent_of_the_mean_size": 4.0, "mean_absolute_difference_in_changes_between_members_as_percent_of_their_mean_size": 5.5}, "rev-vdW-DF2 against r²SCAN+rVV10": {"on_each_member's_sign": {"agree": 3, "disagree": 0}, "on_each_pair's_order": {"agree": 3, "disagree": 0}, "mean_difference": -0.283, "mean_absolute_difference_as_percent_of_the_mean_size": 12.9, "mean_absolute_difference_in_changes_between_members_as_percent_of_their_mean_size": 6.6}, "RPBE against r²SCAN+rVV10": {"on_each_member's_sign": {"agree": 3, "disagree": 0}, "on_each_pair's_order": {"agree": 3, "disagree": 0}, "mean_difference": -0.62, "mean_absolute_difference_as_percent_of_the_mean_size": 28.3, "mean_absolute_difference_in_changes_between_members_as_percent_of_their_mean_size": 12.1}}}, {"quantity": "the reaction energy, in eV", "methods_and_checks": ["Plane-wave PAW DFT on slabs in the DFT code, with no zero-point terms. A learned potential proposed the structures, r²SCAN+rVV10 converged them, and any other method is a single point on those. This sort of step missed our check against measurements. Against 6 measured barriers to the desorption of H₂ from Si, Ge and diamond, and of HCl and HBr from Ge, with zero-point terms added and the lowest of our mechanisms for each, r²SCAN+rVV10 was off by 0.33 eV on average (15% of their mean size), and too high in 4. On the same structures the error was 0.34 eV (15%) in HSE06-D3(BJ), 0.43 eV (19%) in rev-vdW-DF2, 0.49 eV (21%) in RPBE. Of 8 differences over 0.3 eV between those cases, r²SCAN+rVV10 had the right sign in 8, and was off by 0.63 eV (39%) on average. Most of the references rest on desorption peaks with an assumed prefactor, and are uncertain by about 15%. The largest misses, on diamond, are each for one mechanism. RPBE has no dispersion term, so can put a state that dispersion binds, as it does a large adsorbed molecule, far too high. The methods' agreement is therefore also counted without it."], "members": [{"member": "at neighbouring atoms of two dimers in one row (Ge–Cl and Ge–H)", "note": "Its own record lists a doubt.", "r²SCAN+rVV10": 1.74, "HSE06-D3(BJ)": 1.68, "rev-vdW-DF2": 1.45, "RPBE": 1.1}, {"member": "at neighbouring atoms of two dimers in one row (Si–Cl and Ge–H)", "r²SCAN+rVV10": 2.19, "HSE06-D3(BJ)": 2.1, "rev-vdW-DF2": 1.88, "RPBE": 1.51}, {"member": "at neighbouring atoms of two dimers in one row (Si–Cl and Si–H)", "note": "Its own record lists a doubt.", "r²SCAN+rVV10": 2.65, "HSE06-D3(BJ)": 2.54, "rev-vdW-DF2": 2.4, "RPBE": 2.04}], "agreement": {"margin": 0.03, "all methods but RPBE": {"on_each_member's_sign": {"agree": 3, "disagree": 0}, "on_each_pair's_order": {"agree": 3, "disagree": 0}}, "all methods": {"on_each_member's_sign": {"agree": 3, "disagree": 0}, "on_each_pair's_order": {"agree": 3, "disagree": 0}}, "HSE06-D3(BJ) against r²SCAN+rVV10": {"on_each_member's_sign": {"agree": 3, "disagree": 0}, "on_each_pair's_order": {"agree": 3, "disagree": 0}, "mean_difference": -0.0867, "mean_absolute_difference_as_percent_of_the_mean_size": 4.0, "mean_absolute_difference_in_changes_between_members_as_percent_of_their_mean_size": 5.5}, "rev-vdW-DF2 against r²SCAN+rVV10": {"on_each_member's_sign": {"agree": 3, "disagree": 0}, "on_each_pair's_order": {"agree": 3, "disagree": 0}, "mean_difference": -0.283, "mean_absolute_difference_as_percent_of_the_mean_size": 12.9, "mean_absolute_difference_in_changes_between_members_as_percent_of_their_mean_size": 6.6}, "RPBE against r²SCAN+rVV10": {"on_each_member's_sign": {"agree": 3, "disagree": 0}, "on_each_pair's_order": {"agree": 3, "disagree": 0}, "mean_difference": -0.643, "mean_absolute_difference_as_percent_of_the_mean_size": 29.3, "mean_absolute_difference_in_changes_between_members_as_percent_of_their_mean_size": 7.7}}}]}